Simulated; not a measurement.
{"formula": "Mg2Pd3Ag3", "space_group": "Pmmm", "property": "optical response and colour of a metal", "method": {"name": "r²SCAN", "program": "dft", "known_error": "In our tests on 21 metals, its reflectance near 633 nm missed the measured one by 4 percentage points in the median, but by 19 to 28 in copper, TiN and AuAl₂, and in an earlier test by 38 in VN."}, "notes": ["The spectrum is that of independent particles, without local fields or spin–orbit coupling. The free electrons' damping isn't calculated, but taken as 0.1 eV. The transitions between bands are smeared by 0.1 eV, and their lifetimes, which would smooth peaks and dips, are left out.", "A reflectance is a flat surface's at normal incidence, and the colour is that of its mirror reflection in daylight. They and ε are means over polarisations. The film is free-standing and has that mean ε, and the sunlight is AM1.5G. The sphere is far smaller than the wavelength, and a value for a range is a mean over photon energy.", "r²SCAN puts the filled d bands of Ag too high, so any transitions from them begin too low, in a true metal by some tenths of an eV.", "The lowest plasmon is taken as the first energy at which ε₁ rises through zero with an ε₂ under 2, or under 5 if that zero is sharp."], "structure": {"cell": {"a": 4.046, "b": 4.154, "c": 7.664}, "sites": [["Mg", "2q", 0, 0, 0.2371], ["Pd", "1b", 0.5, 0, 0], ["Pd", "1d", 0.5, 0, 0.5], ["Pd", "1e", 0, 0.5, 0], ["Ag", "1g", 0, 0.5, 0.5], ["Ag", "2t", 0.5, 0.5, 0.2472]], "relaxed_in": "r²SCAN", "starting_structure": "a calculated one from the Alexandria database"}, "values": {"unscreened_plasma_energy_of_free_electrons_eV": 5.65, "least_unscreened_plasma_energy_over_polarisations_eV": 5.45, "polarisation_of_plasmon_and_onset": "none, as they are those of the mean ε", "lowest_plasmon_eV": null, "interband_onset_eV": null, "reflectance_percent": {"450 nm": 57, "550 nm": 63, "633 nm": 65, "650 nm": 65}, "permittivity_at_633_nm": {"ε1": -9.4, "ε2": 16}, "interband_ε2": {"0.5 eV": 40, "0.75 eV": 45, "1 eV": 32, "1.25 eV": 32, "1.5 eV": 22, "2 eV": 15, "3 eV": 7.9, "5 eV": 4.1}, "plasmonic_quality_−ε1/ε2_at_633_nm": 0.59, "colour_CIELAB": {"L*": 83, "a*": 0, "b*": 5, "C*": 5}, "sunlight_absorbed_by_an_opaque_piece_percent": 32, "daylight_through_a_10_nm_film_percent": 30, "width_of_hyperbolic_range_eV": 0.0, "absorption_of_a_small_sphere_in_water_um2_per_um3": {"400 to 700 nm": 23, "700 to 1350 nm": 4.4}, "mean_interband_ε2_from_800_to_2500_nm": 34}, "ground_state": {"method": "r²SCAN", "program": "dft", "energy_above_hull_meV_per_atom": 13, "magnetic_order": "none"}, "notes_on_the_results": {"notes": ["The free electrons' plasma energy is 5.65 eV (5.6 along a, 5.5 along b and 5.9 along c). The mean ε₁ first rises through zero at 7.31 eV, but with an ε₂ of 2.5 that is too damped to count as a plasmon. With such a loss a zero counts only if its width is under a fifth of its energy, and this one's width is more than that energy. The mean ε has no plasmon up to 24 eV.", "The mean ε₂ of the transitions between bands is already over 1 at 0.3 eV, the lowest energy that is looked at, so no onset is given.", "At 633 nm, depending on the polarisation, it reflects 64% along a, 62% along b and 69% along c, a contrast of 8 points by the unrounded values.", "The absorption of a small sphere of it in water has no strong, clear peak between 0.5 and 5 eV, but rises to 106 μm² per μm³ by 5 eV. The sphere's plasmon needs ε₁ near −3.5 and a small ε₂.", "From 6.62 eV to 7.48 eV, ε₁ is negative for one polarisation and positive for another. But to count as hyperbolic it has to be larger in size than ε₂ in both, and no such range is 0.05 eV wide. Within that stretch it comes nearest at 6.96 eV, where ε is −0.13 + 2.7i along a, 0.16 + 2.9i along b and −0.18 + 2.5i along c."]}, "run_times": {"this_property": ["r²SCAN single point with independent-particle optics (8 atoms, 448 k-points, 224-point k-mesh for the optics, 122 bands, k·p interpolation between the k-points): 1.9 min on 4 vCPUs (AMD EPYC)."]}}